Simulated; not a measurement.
{"formula": "MgRu2Sn2", "space_group": "P4/mbm", "property": "relaxed structure and formation energy", "method": {"name": "r²SCAN", "program": "dft", "known_error": "On alloys and other crystals with few anions or none in our tests, it missed measured formation enthalpies by 0.05 eV per atom and volumes by 1.5% on average. Its competing phases and elements may have used any of our builds. Put on one zero, their energies agreed within 0.13 meV per atom in nine of ten, but about one magnetic run in fifty ended in another state."}, "notes": ["A learned potential took the relaxation's first steps, and DFT finished it. No distortion of lower symmetry was looked for, except any that an order of spins or orbitals brings, so the crystal may be unstable against one.", "The values with spin–orbit coupling rest on a further run, with no atom moved. All the others leave it out.", "The hull is built from a list of measured and predicted phases of these elements, in the same method. Most of those were relaxed by a learned potential and then loosely by DFT, which in a few left the potential's cell as it was.", "In our tests the cohesive energies of 22 transition metals missed by 0.4 eV per atom on average, and a compound carries its elements' errors in proportion.", "The states at the Fermi level are averaged over about 0.1 eV.", "The formation energy is relative to hcp Mg, hcp Ru and grey Sn.", "Our list of phases has no other structure of this formula, so none was compared.", "r²SCAN puts grey tin, the reference for Sn, about 0.1 eV per atom too far below white tin, the metal (against the real difference in Mehl et al., arXiv:2010.07168). So a metal's formation energy can be about 0.1 eV too high for each Sn atom, as our fit to measured intermetallics also finds, with a wide scatter. That changes its energy above the hull only where elemental Sn is a competing phase."], "structure": {"cell": {"a": 7.453, "c": 3.208}, "sites": [["Mg", "2a", 0, 0, 0], ["Ru", "4g", 0.1437, 0.6437, 0], ["Sn", "4h", 0.3463, 0.8463, 0.5]], "relaxed_in": "r²SCAN", "before_relaxation": {"source": "a calculated one from the Alexandria database", "space_group": "P4/mbm", "cell": {"a": 7.553, "c": 3.244}, "sites": [["Mg", "2a", 0, 0, 0], ["Ru", "4g", 0.1432, 0.6432, 0], ["Sn", "4h", 0.3455, 0.8455, 0.5]]}}, "values": {"formation_energy_eV_per_atom": -0.137, "energy_above_hull_meV_per_atom": 52, "cohesive_energy_eV_per_atom": 4.3, "band_gap_eV": 0.0, "states_at_fermi_level_per_eV_per_atom": 0.36, "unenhanced_sommerfeld_coefficient_mJ_per_K2_per_mol_of_atoms": 0.85, "density_g_per_cm3": 8.65, "volume_Å3_per_atom": 17.82, "magnetic_order": "none", "formation_energy_with_spin_orbit_eV_per_atom": -0.133, "band_gap_with_spin_orbit_eV": 0.0, "states_at_fermi_level_with_spin_orbit_per_eV_per_atom": 0.36, "dimensions_of_bonding": 3, "is_polar": false, "nearest_neighbours_Å": {"Ru–Sn": 2.67, "Mg–Ru": 2.86}, "neighbours": {"Mg": "4 Ru at 2.86 Å, 2 Mg at 3.21 Å and 8 Sn at 3.25 Å", "Ru": "6 Sn (2 at 2.67 and 4 at 2.74 Å), 2 Mg at 2.86 Å and 3 Ru (1 at 3.03 and 2 at 3.21 Å)", "Sn": "6 Ru (2 at 2.67 and 4 at 2.74 Å), 3 Sn (2 at 3.21 and 1 at 3.24 Å) and 4 Mg at 3.25 Å"}, "lowest_mixture_of_other_formulas": [{"formula": "MgRuSn", "space_group": "P4/nmm", "share_of_atoms": 0.44, "formation_energy_eV_per_atom": -0.215, "structure_is_from": "OQMD"}, {"formula": "MgRu4Sn3", "space_group": "R-3m", "share_of_atoms": 0.427, "formation_energy_eV_per_atom": -0.169, "structure_is_from": "our own calculations"}, {"formula": "Ru3Sn7", "space_group": "Im-3m", "share_of_atoms": 0.133, "formation_energy_eV_per_atom": -0.166, "structure_is_from": "the Materials Project"}], "energy_above_that_mixture_meV_per_atom": 52}, "notes_on_the_results": {"notes": ["No lower state came from starting with parallel spins."]}, "run_times": {"relaxation_and_ground_state": ["The learned potential PET-MAD, first guess at the structure, which DFT may not use (10 atoms): 16 s on 4 vCPUs (AMD EPYC).", "r²SCAN single point, 5 runs (10 atoms): from 10 s (192 k-points, light settings) to 18 s (500 k-points) on 4 vCPUs (AMD EPYC), summing to 68 s.", "r²SCAN relaxation (10 atoms, 216 k-points, 5 steps): 22 s on 4 vCPUs (AMD EPYC).", "r²SCAN single point with band energies (10 atoms, 252 k-points, bands at 148 k-points): 9 s on 16 vCPUs (AMD EPYC).", "r²SCAN single point with density of states (10 atoms, 108 k-points, 864-point k-mesh for the density of states): 22 s on 4 vCPUs (AMD EPYC).", "r²SCAN+SOC single point with density of states (10 atoms, 108 k-points, 864-point k-mesh for the density of states): 19 s on 16 vCPUs (AMD EPYC).", "Together these used 16 vCPU-minutes."]}}